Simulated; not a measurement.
{"material": "amorphous La₀.₅Ta₀.₅O₁.₂₂N₀.₅₂ on GaN", "family": "amorphous insulators on GaN and silicon carbide", "design": {"channel": "GaN", "host": "Ta", "guest": "La", "share": 0.5, "nitrogen": 0.3}, "what": "one periodic stack of amorphous La₀.₅Ta₀.₅O₁.₂₂N₀.₅₂ and GaN(0001), with two interfaces", "formula": "Ga120La19Ta19H18N142O52", "method": "Quenched from the melt with the learned potential PET-MAD, and partly relaxed in r²SCAN with the channel's inner planes held. The barriers use this stack's line-up, HSE06 edges for the channel, and dielectric-dependent PBE0 edges for the vibrating glass. The channel is two mirrored halves, whose backs are capped with hydrogen and face each other across a gap.", "check_against_measurements": {"summary": "Barriers for holes were compared with 18 photoemission values from three groups, mostly of simple oxides on GaN. A change of insulator within one group's values was 0.63 eV off, against 1.03 eV for predicting no change, but among the metal oxides alone it was hardly better than predicting no change. Barriers for electrons failed the same check (1.6 eV off, no better than no change), and oxynitrides, the interface's own dipole and the other properties are unchecked.", "properties": {"barrier for holes": {"bar": "missed, with an error in a change of 0.63 eV, where 0.5 was allowed and predicting no change gives 1.03", "least_change_taken_as_resolved": "0.65 eV"}}, "failed": {"barrier for electrons": "an error in a change of 1.63 eV, against a bar of 0.50 and 1.60 for predicting no change"}}, "known_limit": "Against 12 measured cases on GaN and SiC, ten of this method's conduction edges were within about 0.8 eV, as often high as low. MgO's was about 3 eV too low, and that of an oxide of Al and Ti 1.5 eV too high. So a change in the barrier for electrons between insulators was no better than predicting none.", "caveats": ["By our own rule, a cell is partly crystallised if its cations' strongest Bragg peak is over half a perfect crystal's. Glassy ones have 0.15 to 0.4 of it, and some lie between.", "The hybrid's gaps of these glasses can miss those of real films by about 2 eV either way. Silica's is 9.9 eV against a measured 8.9 (Afanas'ev and Stesmans, 2000), and MgO's barriers on GaN are 2.3 eV for holes and 0.1 for electrons, against a measured 1.2 and 2.8 (Supardan and colleagues, 2019)."], "against_photoemission": "This very pair wasn't compared. In the check's La₂O₃ on GaN, the barrier for holes is 0.97 eV below one group's measured value. In the check's Ta₂O₅ on GaN, the insulator's conduction edge over the channel's valence edge is 0.78 eV above one group's measured value, and the barrier for holes is 0.44 eV above one group's measured value. Nitrogen moves the valence edge, and this design may miss by another amount.", "quench_ps": 13.8, "partly_crystallised": false, "strongest_bragg_peak_of_the_cations": 0.229, "barriers_ev": {"electrons": 0.737, "holes": 0.367}, "r2scan_gap_at_one_k_point_ev": 1.872, "largest_force_left_ev_angstrom": 0.118, "structure_from_learned_potential": {"lattice_angstrom": [[9.567, 5.524, 0.0], [-9.567, 5.524, 0.0], [0.0, 0.0, 46.993]], "sites_fractional": [["Ga", 0.0017, 0.5034, 0.5945], ["Ga", 0.1645, 0.8354, 0.5955], ["Ga", 0.9985, 0.9979, 0.6003], ["Ga", 0.1675, 0.3349, 0.5931], ["Ga", 0.3322, 0.6654, 0.5968], ["Ga", 0.3347, 0.1708, 0.5958], ["Ga", 0.5032, 0.5016, 0.5983], ["Ga", 0.6648, 0.8342, 0.5979], ["Ga", 0.4912, 0.9952, 0.5945], ["Ga", 0.6667, 0.3353, 0.5998], ["Ga", 0.8334, 0.6681, 0.5961], ["Ga", 0.8351, 0.1676, 0.5959], ["N", 0.1689, 0.6699, 0.5825], ["N", 0.3294, 0.0032, 0.5822], ["N", 0.1633, 0.1637, 0.5833], ["N", 0.3366, 0.5016, 0.5831], ["N", 0.4989, 0.8318, 0.5828], ["N", 0.5034, 0.3362, 0.5839], ["N", 0.6675, 0.6691, 0.5837], ["N", 0.8337, 0.9988, 0.5845], ["N", 0.6637, 0.1664, 0.5848], ["N", 0.8308, 0.4993, 0.5832], ["N", 0.9981, 0.8352, 0.5835], ["N", 0.9998, 0.3349, 0.5817], ["Ga", 0.1677, 0.6675, 0.5412], ["Ga", 0.3327, 0.0007, 0.541], ["Ga", 0.1655, 0.1649, 0.5417], ["Ga", 0.3348, 0.501, 0.5415], ["Ga", 0.5004, 0.8327, 0.5415], ["Ga", 0.5013, 0.3344, 0.5422], ["Ga", 0.6667, 0.6671, 0.5421], ["Ga", 0.8338, 0.9993, 0.5424], ["Ga", 0.6666, 0.1676, 0.5422], ["Ga", 0.8324, 0.4996, 0.5417], ["Ga", 0.9996, 0.8341, 0.5419], ["Ga", 0.9998, 0.3335, 0.5407], ["N", 0.0, 0.5, 0.5282], ["N", 0.1667, 0.8333, 0.5282], ["N", 0.0, 0.0, 0.5282], ["N", 0.1667, 0.3333, 0.5282], ["N", 0.3333, 0.6667, 0.5282], ["N", 0.3333, 0.1667, 0.5282], ["N", 0.5, 0.5, 0.5282], ["N", 0.6667, 0.8333, 0.5282], ["N", 0.5, 0.0, 0.5282], ["N", 0.6667, 0.3333, 0.5282], ["N", 0.8333, 0.6667, 0.5282], ["N", 0.8333, 0.1667, 0.5282], ["Ga", 0.0, 0.5, 0.4865], ["Ga", 0.1667, 0.8333, 0.4865], ["Ga", 0.0, 0.0, 0.4865], ["Ga", 0.1667, 0.3333, 0.4865], ["Ga", 0.3333, 0.6667, 0.4865], ["Ga", 0.3333, 0.1667, 0.4865], ["Ga", 0.5, 0.5, 0.4865], ["Ga", 0.6667, 0.8333, 0.4865], ["Ga", 0.5, 0.0, 0.4865], ["Ga", 0.6667, 0.3333, 0.4865], ["Ga", 0.8333, 0.6667, 0.4865], ["Ga", 0.8333, 0.1667, 0.4865], ["N", 0.1667, 0.6667, 0.4729], ["N", 0.3333, 1.0, 0.4729], ["N", 0.1667, 0.1667, 0.4729], ["N", 0.3333, 0.5, 0.4729], ["N", 0.5, 0.8333, 0.4729], ["N", 0.5, 0.3333, 0.4729], ["N", 0.6667, 0.6667, 0.4729], ["N", 0.8333, 1.0, 0.4729], ["N", 0.6667, 0.1667, 0.4729], ["N", 0.8333, 0.5, 0.4729], ["N", 0.0, 0.8333, 0.4729], ["N", 1.0, 0.3333, 0.4729], ["Ga", 0.1667, 0.6667, 0.4313], ["Ga", 0.3333, 1.0, 0.4313], ["Ga", 0.1667, 0.1667, 0.4313], ["Ga", 0.3333, 0.5, 0.4313], ["Ga", 0.5, 0.8333, 0.4313], ["Ga", 0.5, 0.3333, 0.4313], ["Ga", 0.6667, 0.6667, 0.4313], ["Ga", 0.8333, 1.0, 0.4313], ["Ga", 0.6667, 0.1667, 0.4313], ["Ga", 0.8333, 0.5, 0.4313], ["Ga", 0.0, 0.8333, 0.4313], ["Ga", 1.0, 0.3333, 0.4313], ["N", 0.0, 0.5, 0.4176], ["N", 0.1667, 0.8333, 0.4176], ["N", 0.0, 0.0, 0.4176], ["N", 0.1667, 0.3333, 0.4176], ["N", 0.3333, 0.6667, 0.4176], ["N", 0.3333, 0.1667, 0.4176], ["N", 0.5, 0.5, 0.4176], ["N", 0.6667, 0.8333, 0.4176], ["N", 0.5, 0.0, 0.4176], ["N", 0.6667, 0.3333, 0.4176], ["N", 0.8333, 0.6667, 0.4176], ["N", 0.8333, 0.1667, 0.4176], ["Ga", 0.0, 0.5, 0.376], ["Ga", 0.1667, 0.8333, 0.376], ["Ga", 0.0, 0.0, 0.376], ["Ga", 0.1667, 0.3333, 0.376], ["Ga", 0.3333, 0.6667, 0.376], ["Ga", 0.3333, 0.1667, 0.376], ["Ga", 0.5, 0.5, 0.376], ["Ga", 0.6667, 0.8333, 0.376], ["Ga", 0.5, 0.0, 0.376], ["Ga", 0.6667, 0.3333, 0.376], ["Ga", 0.8333, 0.6667, 0.376], ["Ga", 0.8333, 0.1667, 0.376], ["N", 0.1667, 0.6667, 0.3624], ["N", 0.3333, 1.0, 0.3624], ["N", 0.1667, 0.1667, 0.3624], ["N", 0.3333, 0.5, 0.3624], ["N", 0.5, 0.8333, 0.3624], ["N", 0.5, 0.3333, 0.3624], ["N", 0.6667, 0.6667, 0.3624], ["N", 0.8333, 1.0, 0.3624], ["N", 0.6667, 0.1667, 0.3624], ["N", 0.8333, 0.5, 0.3624], ["N", 0.0, 0.8333, 0.3624], ["N", 1.0, 0.3333, 0.3624], ["H", 0.3333, 1.0, 0.3407], ["H", 0.1667, 0.1667, 0.3407], ["H", 0.3333, 0.5, 0.3407], ["H", 0.5, 0.8333, 0.3407], ["H", 0.6667, 0.6667, 0.3407], ["H", 0.6667, 0.1667, 0.3407], ["H", 0.8333, 0.5, 0.3407], ["H", 0.0, 0.8333, 0.3407], ["H", 1.0, 0.3333, 0.3407], ["Ga", 0.9925, 0.4884, 0.0002], ["Ga", 0.1663, 0.831, 0.0009], ["Ga", 0.0068, 0.0022, 0.9976], ["Ga", 0.172, 0.3302, 0.0025], ["Ga", 0.3291, 0.6639, 0.9982], ["Ga", 0.3362, 0.1665, 0.0006], ["Ga", 0.4974, 0.4989, 0.9989], ["Ga", 0.6731, 0.8336, 0.0012], ["Ga", 0.4991, 0.9975, 0.9992], ["Ga", 0.6642, 0.333, 0.9956], ["Ga", 0.834, 0.663, 0.9976], ["Ga", 0.831, 0.1631, 0.0097], ["N", 0.1615, 0.6594, 0.0131], ["N", 0.3363, 0.9983, 0.0142], ["N", 0.1687, 0.1633, 0.0146], ["N", 0.3339, 0.5017, 0.0141], ["N", 0.5007, 0.8308, 0.0122], ["N", 0.5018, 0.3347, 0.0129], ["N", 0.6668, 0.6634, 0.0129], ["N", 0.8393, 0.9999, 0.0148], ["N", 0.6648, 0.1672, 0.0132], ["N", 0.8286, 0.4948, 0.0126], ["N", 0.9977, 0.8316, 0.0133], ["N", 0.0019, 0.3284, 0.015], ["Ga", 0.1664, 0.666, 0.0549], ["Ga", 0.3334, 0.9997, 0.0553], ["Ga", 0.1666, 0.1652, 0.0556], ["Ga", 0.3347, 0.5013, 0.0553], ["Ga", 0.4995, 0.8327, 0.0545], ["Ga", 0.5005, 0.3339, 0.0545], ["Ga", 0.6669, 0.6651, 0.0547], ["Ga", 0.8348, 0.9977, 0.0566], ["Ga", 0.6634, 0.1674, 0.0558], ["Ga", 0.832, 0.4995, 0.0543], ["Ga", 0.9991, 0.8328, 0.0546], ["Ga", 0.0025, 0.3352, 0.0568], ["N", 0.0, 0.5, 0.0689], ["N", 0.1667, 0.8333, 0.0689], ["N", 0.0, 0.0, 0.0689], ["N", 0.1667, 0.3333, 0.0689], ["N", 0.3333, 0.6667, 0.0689], ["N", 0.3333, 0.1667, 0.0689], ["N", 0.5, 0.5, 0.0689], ["N", 0.6667, 0.8333, 0.0689], ["N", 0.5, 0.0, 0.0689], ["N", 0.6667, 0.3333, 0.0689], ["N", 0.8333, 0.6667, 0.0689], ["N", 0.8333, 0.1667, 0.0689], ["Ga", 0.0, 0.5, 0.1105], ["Ga", 0.1667, 0.8333, 0.1105], ["Ga", 0.0, 0.0, 0.1105], ["Ga", 0.1667, 0.3333, 0.1105], ["Ga", 0.3333, 0.6667, 0.1105], ["Ga", 0.3333, 0.1667, 0.1105], ["Ga", 0.5, 0.5, 0.1105], ["Ga", 0.6667, 0.8333, 0.1105], ["Ga", 0.5, 0.0, 0.1105], ["Ga", 0.6667, 0.3333, 0.1105], ["Ga", 0.8333, 0.6667, 0.1105], ["Ga", 0.8333, 0.1667, 0.1105], ["N", 0.1667, 0.6667, 0.1242], ["N", 0.3333, 1.0, 0.1242], ["N", 0.1667, 0.1667, 0.1242], ["N", 0.3333, 0.5, 0.1242], ["N", 0.5, 0.8333, 0.1242], ["N", 0.5, 0.3333, 0.1242], ["N", 0.6667, 0.6667, 0.1242], ["N", 0.8333, 1.0, 0.1242], ["N", 0.6667, 0.1667, 0.1242], ["N", 0.8333, 0.5, 0.1242], ["N", 0.0, 0.8333, 0.1242], ["N", 1.0, 0.3333, 0.1242], ["Ga", 0.1667, 0.6667, 0.1658], ["Ga", 0.3333, 1.0, 0.1658], ["Ga", 0.1667, 0.1667, 0.1658], ["Ga", 0.3333, 0.5, 0.1658], ["Ga", 0.5, 0.8333, 0.1658], ["Ga", 0.5, 0.3333, 0.1658], ["Ga", 0.6667, 0.6667, 0.1658], ["Ga", 0.8333, 1.0, 0.1658], ["Ga", 0.6667, 0.1667, 0.1658], ["Ga", 0.8333, 0.5, 0.1658], ["Ga", 0.0, 0.8333, 0.1658], ["Ga", 1.0, 0.3333, 0.1658], ["N", 0.0, 0.5, 0.1794], ["N", 0.1667, 0.8333, 0.1794], ["N", 0.0, 0.0, 0.1794], ["N", 0.1667, 0.3333, 0.1794], ["N", 0.3333, 0.6667, 0.1794], ["N", 0.3333, 0.1667, 0.1794], ["N", 0.5, 0.5, 0.1794], ["N", 0.6667, 0.8333, 0.1794], ["N", 0.5, 0.0, 0.1794], ["N", 0.6667, 0.3333, 0.1794], ["N", 0.8333, 0.6667, 0.1794], ["N", 0.8333, 0.1667, 0.1794], ["Ga", 0.0, 0.5, 0.2211], ["Ga", 0.1667, 0.8333, 0.2211], ["Ga", 0.0, 0.0, 0.2211], ["Ga", 0.1667, 0.3333, 0.2211], ["Ga", 0.3333, 0.6667, 0.2211], ["Ga", 0.3333, 0.1667, 0.2211], ["Ga", 0.5, 0.5, 0.2211], ["Ga", 0.6667, 0.8333, 0.2211], ["Ga", 0.5, 0.0, 0.2211], ["Ga", 0.6667, 0.3333, 0.2211], ["Ga", 0.8333, 0.6667, 0.2211], ["Ga", 0.8333, 0.1667, 0.2211], ["N", 0.1667, 0.6667, 0.2347], ["N", 0.3333, 1.0, 0.2347], ["N", 0.1667, 0.1667, 0.2347], ["N", 0.3333, 0.5, 0.2347], ["N", 0.5, 0.8333, 0.2347], ["N", 0.5, 0.3333, 0.2347], ["N", 0.6667, 0.6667, 0.2347], ["N", 0.8333, 1.0, 0.2347], ["N", 0.6667, 0.1667, 0.2347], ["N", 0.8333, 0.5, 0.2347], ["N", 0.0, 0.8333, 0.2347], ["N", 1.0, 0.3333, 0.2347], ["H", 0.3333, 1.0, 0.2564], ["H", 0.1667, 0.1667, 0.2564], ["H", 0.3333, 0.5, 0.2564], ["H", 0.5, 0.8333, 0.2564], ["H", 0.6667, 0.6667, 0.2564], ["H", 0.6667, 0.1667, 0.2564], ["H", 0.8333, 0.5, 0.2564], ["H", 0.0, 0.8333, 0.2564], ["H", 1.0, 0.3333, 0.2564], ["O", 0.7362, 0.4663, 0.8138], ["Ta", 0.5525, 0.153, 0.9317], ["Ta", 0.2983, 0.4944, 0.9391], ["O", 0.6137, 0.7275, 0.6908], ["Ta", 0.3685, 0.1519, 0.8773], ["N", 0.1308, 0.4405, 0.9157], ["O", 0.7194, 0.8674, 0.963], ["La", 0.8151, 0.7376, 0.7984], ["O", 0.6479, 0.825, 0.6378], ["O", 0.3481, 0.3992, 0.7875], ["O", 0.5463, 0.2666, 0.7767], ["O", 0.154, 0.4529, 0.7293], ["La", 0.2698, 0.9742, 0.7111], ["Ta", 0.9991, 0.3403, 0.6531], ["Ta", 0.7597, 0.066, 0.8758], ["N", 0.2629, 0.196, 0.6901], ["O", 0.3816, 0.6425, 0.8437], ["La", 0.0519, 0.0756, 0.8462], ["O", 0.2086, 0.8258, 0.8159], ["N", 0.0175, 0.0001, 0.6418], ["O", 0.0877, 0.2911, 0.8308], ["O", 0.1754, 0.3306, 0.9631], ["La", 0.5269, 0.843, 0.7263], ["Ta", 0.1918, 0.9927, 0.9411], ["O", 0.0679, 0.2566, 0.6822], ["O", 0.4531, 0.9718, 0.6332], ["O", 0.9473, 0.1551, 0.8893], ["La", 0.4993, 0.3625, 0.6761], ["N", 0.6767, 0.35, 0.642], ["O", 0.4409, 0.9092, 0.6852], ["O", 0.5681, 0.8998, 0.8813], ["La", 0.964, 0.2379, 0.9384], ["N", 0.4776, 0.6696, 0.7609], ["N", 0.6329, 0.3096, 0.9556], ["N", 0.2959, 0.2708, 0.8668], ["Ta", 0.8497, 0.508, 0.6546], ["O", 0.4745, 0.8613, 0.8071], ["N", 0.3176, 0.6557, 0.957], ["O", 0.4229, 0.5707, 0.9062], ["O", 0.159, 0.3297, 0.6334], ["La", 0.469, 0.3667, 0.827], ["O", 0.0094, 0.5302, 0.8382], ["N", 0.827, 0.6606, 0.9569], ["O", 0.5721, 0.2075, 0.705], ["N", 0.6853, 0.5527, 0.7597], ["O", 0.8493, 0.6647, 0.6362], ["La", 0.0679, 0.6265, 0.9344], ["La", 0.7678, 0.4073, 0.8613], ["O", 0.3338, 0.2033, 0.6352], ["La", 0.4013, 0.0121, 0.7845], ["O", 0.3285, 0.1537, 0.9618], ["La", 0.3715, 0.8784, 0.8568], ["Ta", 0.2984, 0.805, 0.6556], ["O", 0.5729, 0.6328, 0.8104], ["O", 0.175, 0.7263, 0.8825], ["O", 0.0534, 0.0763, 0.7927], ["Ta", 0.0919, 0.6392, 0.8066], ["Ta", 0.8609, 0.8304, 0.9395], ["O", 0.173, 0.8358, 0.6347], ["La", 0.0197, 0.5619, 0.7216], ["La", 0.8597, 0.8156, 0.6757], ["N", 0.1741, 0.8416, 0.9612], ["Ta", 0.1671, 0.1734, 0.6541], ["N", 0.3386, 0.6731, 0.6384], ["La", 0.1953, 0.4453, 0.8683], ["La", 0.0979, 0.3174, 0.7842], ["O", 0.472, 0.4981, 0.9594], ["La", 0.6416, 0.1073, 0.6607], ["Ta", 0.4903, 0.5079, 0.7601], ["O", 0.4108, 0.4009, 0.7275], ["O", 0.0971, 0.1958, 0.74], ["O", 0.3443, 0.8699, 0.7435], ["N", 0.8331, 0.3598, 0.7497], ["N", 0.0045, 0.5034, 0.6349], ["O", 0.9022, 0.384, 0.6835], ["O", 0.5634, 0.279, 0.8981], ["N", 0.0191, 0.0136, 0.9568], ["N", 0.3551, 0.0365, 0.9131], ["Ta", 0.0309, 0.7757, 0.8778], ["O", 0.5221, 0.0062, 0.9597], ["O", 0.3445, 0.4948, 0.6837], ["Ta", 0.7261, 0.4189, 0.775], ["O", 0.0324, 0.9238, 0.7147], ["O", 0.6155, 0.501, 0.8636], ["O", 0.1904, 0.9716, 0.8646], ["O", 0.6076, 0.0572, 0.7558], ["Ta", 0.7016, 0.1922, 0.729], ["Ta", 0.0455, 0.0134, 0.7525], ["N", 0.0282, 0.8642, 0.9121], ["N", 0.5191, 0.5235, 0.6386], ["O", 0.9626, 0.4331, 0.9625], ["O", 0.8432, 0.59, 0.6903], ["O", 0.8603, 0.873, 0.7601], ["N", 0.7186, 0.7707, 0.9107], ["O", 0.7957, 0.9544, 0.85], ["O", 0.7045, 0.1264, 0.9147], ["O", 0.9588, 0.6225, 0.7788], ["O", 0.2149, 0.0129, 0.758], ["La", 0.5445, 0.8275, 0.932], ["O", 0.7426, 0.0824, 0.7056], ["Ta", 0.2238, 0.3512, 0.7092], ["Ta", 0.4159, 0.6753, 0.8022], ["Ta", 0.4966, 0.6584, 0.6571], ["N", 0.4523, 0.1428, 0.8425], ["N", 0.8542, 0.1876, 0.6361], ["O", 0.7518, 0.1897, 0.8522], ["O", 0.8965, 0.5896, 0.8931], ["La", 0.6244, 0.4986, 0.9249], ["La", 0.6242, 0.7114, 0.8651], ["N", 0.2133, 0.5779, 0.7925], ["O", 0.1698, 0.7348, 0.6882], ["O", 0.9226, 0.7833, 0.846]]}, "structure_after_r2scan": {"lattice_angstrom": [[9.567, 5.524, 0.0], [-9.567, 5.524, 0.0], [0.0, 0.0, 46.993]], "sites_fractional": [["Ga", 0.0028, 0.5033, 0.5949], ["Ga", 0.1659, 0.8358, 0.5955], ["Ga", 0.9996, 0.9979, 0.6007], ["Ga", 0.1681, 0.335, 0.5933], ["Ga", 0.333, 0.6658, 0.5971], ["Ga", 0.3356, 0.1715, 0.5958], ["Ga", 0.5042, 0.5021, 0.5987], ["Ga", 0.6656, 0.8338, 0.5982], ["Ga", 0.4923, 0.9955, 0.5949], ["Ga", 0.667, 0.3351, 0.6], ["Ga", 0.8348, 0.6684, 0.5963], ["Ga", 0.8352, 0.1672, 0.5964], ["N", 0.1699, 0.67, 0.5825], ["N", 0.331, 0.004, 0.5822], ["N", 0.1642, 0.1643, 0.5833], ["N", 0.3373, 0.5019, 0.5832], ["N", 0.4999, 0.8323, 0.5829], ["N", 0.5043, 0.3369, 0.5839], ["N", 0.6688, 0.6694, 0.5838], ["N", 0.8344, 0.9986, 0.5846], ["N", 0.6643, 0.1664, 0.5847], ["N", 0.8318, 0.4995, 0.5833], ["N", 0.9994, 0.8354, 0.5835], ["N", 0.0003, 0.3346, 0.5818], ["Ga", 0.1676, 0.6672, 0.5414], ["Ga", 0.3328, 0.0007, 0.5412], ["Ga", 0.1654, 0.1649, 0.5418], ["Ga", 0.3349, 0.5011, 0.5417], ["Ga", 0.5004, 0.8328, 0.5417], ["Ga", 0.5014, 0.3345, 0.5423], ["Ga", 0.6668, 0.6671, 0.5423], ["Ga", 0.8339, 0.9992, 0.5427], ["Ga", 0.6665, 0.1676, 0.5424], ["Ga", 0.8322, 0.4995, 0.5419], ["Ga", 0.9996, 0.8342, 0.542], ["Ga", 0.9997, 0.3334, 0.5409], ["N", 0.0, 0.5, 0.5282], ["N", 0.1667, 0.8333, 0.5282], ["N", 0.0, 0.0, 0.5282], ["N", 0.1667, 0.3333, 0.5282], ["N", 0.3333, 0.6667, 0.5282], ["N", 0.3333, 0.1667, 0.5282], ["N", 0.5, 0.5, 0.5282], ["N", 0.6667, 0.8333, 0.5282], ["N", 0.5, 0.0, 0.5282], ["N", 0.6667, 0.3333, 0.5282], ["N", 0.8333, 0.6667, 0.5282], ["N", 0.8333, 0.1667, 0.5282], ["Ga", 0.0, 0.5, 0.4865], ["Ga", 0.1667, 0.8333, 0.4865], ["Ga", 0.0, 0.0, 0.4865], ["Ga", 0.1667, 0.3333, 0.4865], ["Ga", 0.3333, 0.6667, 0.4865], ["Ga", 0.3333, 0.1667, 0.4865], ["Ga", 0.5, 0.5, 0.4865], ["Ga", 0.6667, 0.8333, 0.4865], ["Ga", 0.5, 0.0, 0.4865], ["Ga", 0.6667, 0.3333, 0.4865], ["Ga", 0.8333, 0.6667, 0.4865], ["Ga", 0.8333, 0.1667, 0.4865], ["N", 0.1667, 0.6667, 0.4729], ["N", 0.3333, 1.0, 0.4729], ["N", 0.1667, 0.1667, 0.4729], ["N", 0.3333, 0.5, 0.4729], ["N", 0.5, 0.8333, 0.4729], ["N", 0.5, 0.3333, 0.4729], ["N", 0.6667, 0.6667, 0.4729], ["N", 0.8333, 1.0, 0.4729], ["N", 0.6667, 0.1667, 0.4729], ["N", 0.8333, 0.5, 0.4729], ["N", 0.0, 0.8333, 0.4729], ["N", 1.0, 0.3333, 0.4729], ["Ga", 0.1667, 0.6667, 0.4313], ["Ga", 0.3333, 1.0, 0.4313], ["Ga", 0.1667, 0.1667, 0.4313], ["Ga", 0.3333, 0.5, 0.4313], ["Ga", 0.5, 0.8333, 0.4313], ["Ga", 0.5, 0.3333, 0.4313], ["Ga", 0.6667, 0.6667, 0.4313], ["Ga", 0.8333, 1.0, 0.4313], ["Ga", 0.6667, 0.1667, 0.4313], ["Ga", 0.8333, 0.5, 0.4313], ["Ga", 0.0, 0.8333, 0.4313], ["Ga", 1.0, 0.3333, 0.4313], ["N", 0.0, 0.5, 0.4176], ["N", 0.1667, 0.8333, 0.4176], ["N", 0.0, 0.0, 0.4176], ["N", 0.1667, 0.3333, 0.4176], ["N", 0.3333, 0.6667, 0.4176], ["N", 0.3333, 0.1667, 0.4176], ["N", 0.5, 0.5, 0.4176], ["N", 0.6667, 0.8333, 0.4176], ["N", 0.5, 0.0, 0.4176], ["N", 0.6667, 0.3333, 0.4176], ["N", 0.8333, 0.6667, 0.4176], ["N", 0.8333, 0.1667, 0.4176], ["Ga", 0.0, 0.5, 0.376], ["Ga", 0.1667, 0.8333, 0.376], ["Ga", 0.0, 0.0, 0.376], ["Ga", 0.1667, 0.3333, 0.376], ["Ga", 0.3333, 0.6667, 0.376], ["Ga", 0.3333, 0.1667, 0.376], ["Ga", 0.5, 0.5, 0.376], ["Ga", 0.6667, 0.8333, 0.376], ["Ga", 0.5, 0.0, 0.376], ["Ga", 0.6667, 0.3333, 0.376], ["Ga", 0.8333, 0.6667, 0.376], ["Ga", 0.8333, 0.1667, 0.376], ["N", 0.1667, 0.6667, 0.3624], ["N", 0.3333, 1.0, 0.3624], ["N", 0.1667, 0.1667, 0.3624], ["N", 0.3333, 0.5, 0.3624], ["N", 0.5, 0.8333, 0.3624], ["N", 0.5, 0.3333, 0.3624], ["N", 0.6667, 0.6667, 0.3624], ["N", 0.8333, 1.0, 0.3624], ["N", 0.6667, 0.1667, 0.3624], ["N", 0.8333, 0.5, 0.3624], ["N", 0.0, 0.8333, 0.3624], ["N", 1.0, 0.3333, 0.3624], ["H", 0.3333, 1.0, 0.3407], ["H", 0.1667, 0.1667, 0.3407], ["H", 0.3333, 0.5, 0.3407], ["H", 0.5, 0.8333, 0.3407], ["H", 0.6667, 0.6667, 0.3407], ["H", 0.6667, 0.1667, 0.3407], ["H", 0.8333, 0.5, 0.3407], ["H", 0.0, 0.8333, 0.3407], ["H", 1.0, 0.3333, 0.3407], ["Ga", 0.9925, 0.4893, 0.0002], ["Ga", 0.1665, 0.8331, 0.0009], ["Ga", 0.007, 0.0038, 0.9976], ["Ga", 0.1726, 0.3316, 0.0025], ["Ga", 0.3292, 0.6653, 0.9981], ["Ga", 0.3356, 0.1673, 0.0011], ["Ga", 0.4975, 0.4999, 0.9989], ["Ga", 0.6734, 0.8352, 0.0011], ["Ga", 0.4994, 0.9993, 0.9993], ["Ga", 0.6641, 0.3348, 0.9956], ["Ga", 0.8342, 0.6653, 0.9974], ["Ga", 0.8314, 0.1649, 0.0095], ["N", 0.1618, 0.6608, 0.0131], ["N", 0.3367, 0.9997, 0.0144], ["N", 0.1685, 0.1648, 0.0149], ["N", 0.3344, 0.5033, 0.0141], ["N", 0.501, 0.8324, 0.0123], ["N", 0.5017, 0.3359, 0.0131], ["N", 0.6668, 0.665, 0.013], ["N", 0.8392, 0.0014, 0.0148], ["N", 0.6651, 0.1685, 0.0133], ["N", 0.8293, 0.4966, 0.0127], ["N", 0.998, 0.8332, 0.0135], ["N", 0.0027, 0.3298, 0.0151], ["Ga", 0.1664, 0.6661, 0.0547], ["Ga", 0.3335, 0.9999, 0.0553], ["Ga", 0.1665, 0.1654, 0.0555], ["Ga", 0.3348, 0.5015, 0.0552], ["Ga", 0.4994, 0.8327, 0.0544], ["Ga", 0.5006, 0.3343, 0.0545], ["Ga", 0.6669, 0.6653, 0.0545], ["Ga", 0.8349, 0.998, 0.0563], ["Ga", 0.6633, 0.1675, 0.0556], ["Ga", 0.8318, 0.4998, 0.0542], ["Ga", 0.9991, 0.8328, 0.0545], ["Ga", 0.0027, 0.3353, 0.0566], ["N", 0.0, 0.5, 0.0689], ["N", 0.1667, 0.8333, 0.0689], ["N", 0.0, 0.0, 0.0689], ["N", 0.1667, 0.3333, 0.0689], ["N", 0.3333, 0.6667, 0.0689], ["N", 0.3333, 0.1667, 0.0689], ["N", 0.5, 0.5, 0.0689], ["N", 0.6667, 0.8333, 0.0689], ["N", 0.5, 0.0, 0.0689], ["N", 0.6667, 0.3333, 0.0689], ["N", 0.8333, 0.6667, 0.0689], ["N", 0.8333, 0.1667, 0.0689], ["Ga", 0.0, 0.5, 0.1105], ["Ga", 0.1667, 0.8333, 0.1105], ["Ga", 0.0, 0.0, 0.1105], ["Ga", 0.1667, 0.3333, 0.1105], ["Ga", 0.3333, 0.6667, 0.1105], ["Ga", 0.3333, 0.1667, 0.1105], ["Ga", 0.5, 0.5, 0.1105], ["Ga", 0.6667, 0.8333, 0.1105], ["Ga", 0.5, 0.0, 0.1105], ["Ga", 0.6667, 0.3333, 0.1105], ["Ga", 0.8333, 0.6667, 0.1105], ["Ga", 0.8333, 0.1667, 0.1105], ["N", 0.1667, 0.6667, 0.1242], ["N", 0.3333, 1.0, 0.1242], ["N", 0.1667, 0.1667, 0.1242], ["N", 0.3333, 0.5, 0.1242], ["N", 0.5, 0.8333, 0.1242], ["N", 0.5, 0.3333, 0.1242], ["N", 0.6667, 0.6667, 0.1242], ["N", 0.8333, 1.0, 0.1242], ["N", 0.6667, 0.1667, 0.1242], ["N", 0.8333, 0.5, 0.1242], ["N", 0.0, 0.8333, 0.1242], ["N", 1.0, 0.3333, 0.1242], ["Ga", 0.1667, 0.6667, 0.1658], ["Ga", 0.3333, 1.0, 0.1658], ["Ga", 0.1667, 0.1667, 0.1658], ["Ga", 0.3333, 0.5, 0.1658], ["Ga", 0.5, 0.8333, 0.1658], ["Ga", 0.5, 0.3333, 0.1658], ["Ga", 0.6667, 0.6667, 0.1658], ["Ga", 0.8333, 1.0, 0.1658], ["Ga", 0.6667, 0.1667, 0.1658], ["Ga", 0.8333, 0.5, 0.1658], ["Ga", 0.0, 0.8333, 0.1658], ["Ga", 1.0, 0.3333, 0.1658], ["N", 0.0, 0.5, 0.1794], ["N", 0.1667, 0.8333, 0.1794], ["N", 0.0, 0.0, 0.1794], ["N", 0.1667, 0.3333, 0.1794], ["N", 0.3333, 0.6667, 0.1794], ["N", 0.3333, 0.1667, 0.1794], ["N", 0.5, 0.5, 0.1794], ["N", 0.6667, 0.8333, 0.1794], ["N", 0.5, 0.0, 0.1794], ["N", 0.6667, 0.3333, 0.1794], ["N", 0.8333, 0.6667, 0.1794], ["N", 0.8333, 0.1667, 0.1794], ["Ga", 0.0, 0.5, 0.2211], ["Ga", 0.1667, 0.8333, 0.2211], ["Ga", 0.0, 0.0, 0.2211], ["Ga", 0.1667, 0.3333, 0.2211], ["Ga", 0.3333, 0.6667, 0.2211], ["Ga", 0.3333, 0.1667, 0.2211], ["Ga", 0.5, 0.5, 0.2211], ["Ga", 0.6667, 0.8333, 0.2211], ["Ga", 0.5, 0.0, 0.2211], ["Ga", 0.6667, 0.3333, 0.2211], ["Ga", 0.8333, 0.6667, 0.2211], ["Ga", 0.8333, 0.1667, 0.2211], ["N", 0.1667, 0.6667, 0.2347], ["N", 0.3333, 1.0, 0.2347], ["N", 0.1667, 0.1667, 0.2347], ["N", 0.3333, 0.5, 0.2347], ["N", 0.5, 0.8333, 0.2347], ["N", 0.5, 0.3333, 0.2347], ["N", 0.6667, 0.6667, 0.2347], ["N", 0.8333, 1.0, 0.2347], ["N", 0.6667, 0.1667, 0.2347], ["N", 0.8333, 0.5, 0.2347], ["N", 0.0, 0.8333, 0.2347], ["N", 1.0, 0.3333, 0.2347], ["H", 0.3333, 1.0, 0.2564], ["H", 0.1667, 0.1667, 0.2564], ["H", 0.3333, 0.5, 0.2564], ["H", 0.5, 0.8333, 0.2564], ["H", 0.6667, 0.6667, 0.2564], ["H", 0.6667, 0.1667, 0.2564], ["H", 0.8333, 0.5, 0.2564], ["H", 0.0, 0.8333, 0.2564], ["H", 1.0, 0.3333, 0.2564], ["O", 0.7359, 0.4704, 0.8144], ["Ta", 0.5542, 0.1551, 0.9318], ["Ta", 0.3005, 0.4972, 0.9394], ["O", 0.6115, 0.7244, 0.6913], ["Ta", 0.3688, 0.152, 0.8774], ["N", 0.1327, 0.4419, 0.916], ["O", 0.7217, 0.8727, 0.9631], ["La", 0.8124, 0.7483, 0.7982], ["O", 0.6474, 0.8224, 0.6379], ["O", 0.3473, 0.4038, 0.7886], ["O", 0.5478, 0.2755, 0.7769], ["O", 0.151, 0.452, 0.7291], ["La", 0.2673, 0.9721, 0.7116], ["Ta", 0.9972, 0.3373, 0.6533], ["Ta", 0.7589, 0.0668, 0.8763], ["N", 0.2621, 0.1938, 0.6902], ["O", 0.3799, 0.6412, 0.8437], ["La", 0.0485, 0.0712, 0.8466], ["O", 0.2044, 0.8295, 0.8152], ["N", 0.0176, 0.9998, 0.642], ["O", 0.0873, 0.2873, 0.8311], ["O", 0.1798, 0.334, 0.9634], ["La", 0.5304, 0.8465, 0.7276], ["Ta", 0.1912, 0.9942, 0.9416], ["O", 0.0684, 0.2552, 0.6823], ["O", 0.4552, 0.9729, 0.6336], ["O", 0.947, 0.1509, 0.8898], ["La", 0.4998, 0.3617, 0.6767], ["N", 0.6779, 0.3493, 0.6418], ["O", 0.4398, 0.9046, 0.6854], ["O", 0.5653, 0.9022, 0.8816], ["La", 0.9668, 0.2365, 0.9382], ["N", 0.4715, 0.6672, 0.7609], ["N", 0.6322, 0.3112, 0.9559], ["N", 0.2962, 0.2706, 0.8678], ["Ta", 0.8499, 0.5054, 0.6548], ["O", 0.4692, 0.8595, 0.807], ["N", 0.3194, 0.6583, 0.9572], ["O", 0.4254, 0.5725, 0.9068], ["O", 0.1575, 0.3288, 0.6333], ["La", 0.4734, 0.3695, 0.827], ["O", 0.0067, 0.5382, 0.8385], ["N", 0.8242, 0.6638, 0.9569], ["O", 0.5671, 0.2066, 0.7052], ["N", 0.6836, 0.5591, 0.76], ["O", 0.8523, 0.6631, 0.6361], ["La", 0.07, 0.6268, 0.9342], ["La", 0.7707, 0.413, 0.8615], ["O", 0.334, 0.2045, 0.6349], ["La", 0.3986, 0.0156, 0.7849], ["O", 0.3227, 0.1541, 0.9626], ["La", 0.3685, 0.8771, 0.8564], ["Ta", 0.2986, 0.8046, 0.6556], ["O", 0.5731, 0.6386, 0.8107], ["O", 0.1753, 0.7299, 0.8833], ["O", 0.0415, 0.0633, 0.7931], ["Ta", 0.0878, 0.6426, 0.8063], ["Ta", 0.8621, 0.8338, 0.9392], ["O", 0.176, 0.8376, 0.6344], ["La", 0.0191, 0.5638, 0.7226], ["La", 0.8575, 0.8128, 0.6764], ["N", 0.1745, 0.8432, 0.9614], ["Ta", 0.1675, 0.173, 0.6542], ["N", 0.3398, 0.673, 0.6384], ["La", 0.1997, 0.4416, 0.8688], ["La", 0.0955, 0.316, 0.7848], ["O", 0.4734, 0.501, 0.9596], ["La", 0.6418, 0.1078, 0.662], ["Ta", 0.4877, 0.5076, 0.7605], ["O", 0.4055, 0.3975, 0.7281], ["O", 0.0968, 0.1962, 0.7403], ["O", 0.3454, 0.8718, 0.7436], ["N", 0.8315, 0.3637, 0.7498], ["N", 0.0072, 0.5023, 0.6351], ["O", 0.8993, 0.3813, 0.6835], ["O", 0.5662, 0.2777, 0.898], ["N", 0.0187, 0.0171, 0.957], ["N", 0.3555, 0.0406, 0.9139], ["Ta", 0.0303, 0.7781, 0.8784], ["O", 0.521, 0.0083, 0.9598], ["O", 0.3433, 0.4943, 0.6838], ["Ta", 0.7297, 0.4292, 0.7752], ["O", 0.0282, 0.92, 0.7144], ["O", 0.6156, 0.5036, 0.8647], ["O", 0.1896, 0.9709, 0.8653], ["O", 0.6069, 0.0618, 0.7574], ["Ta", 0.6968, 0.1954, 0.7301], ["Ta", 0.0398, 0.0118, 0.7523], ["N", 0.0286, 0.8678, 0.9127], ["N", 0.5206, 0.524, 0.6387], ["O", 0.9621, 0.4332, 0.9627], ["O", 0.8357, 0.5841, 0.6902], ["O", 0.8506, 0.8759, 0.7584], ["N", 0.7211, 0.7769, 0.9106], ["O", 0.7921, 0.9558, 0.8496], ["O", 0.7067, 0.1247, 0.9157], ["O", 0.9542, 0.6227, 0.778], ["O", 0.207, 0.0066, 0.7583], ["La", 0.5459, 0.8303, 0.9321], ["O", 0.7408, 0.0854, 0.7072], ["Ta", 0.222, 0.3509, 0.7095], ["Ta", 0.4103, 0.6733, 0.8021], ["Ta", 0.4954, 0.6565, 0.6574], ["N", 0.4504, 0.1423, 0.8422], ["N", 0.8523, 0.1836, 0.6364], ["O", 0.7542, 0.1947, 0.8535], ["O", 0.8973, 0.5906, 0.8942], ["La", 0.625, 0.4996, 0.9245], ["La", 0.6214, 0.7138, 0.865], ["N", 0.2077, 0.578, 0.7929], ["O", 0.1677, 0.7342, 0.6878], ["O", 0.9213, 0.7841, 0.8464]]}, "definitions": "The barrier for holes is the channel's valence edge less the insulator's, and that for electrons is the insulator's conduction edge less the channel's. By our own rule, the glass's valence edge passes over one filled level for every 20 anions, which in oxides usually puts it 0.2 to 0.7 eV under the highest, and with nitrogen can put it further. Its conduction edge passes over up to as many empty levels that are spread over fewer than ten atoms.", "run_times": ["r²SCAN and HSE06 on the channel's crystal (4 atoms): 11 s on 16 vCPUs (Intel Xeon).", "melt, quench and vibrations of the glass with PET-MAD, 6 runs (93 atoms): 2,244 to 2,349 s each on 4 vCPUs (AMD EPYC).", "r²SCAN relaxation of the glass in the DFT code, 6 runs (93 atoms): 164 to 508 s each on 16 vCPUs (AMD EPYC, Intel Xeon).", "levels of the glass in the DFT code, once with HSE06 and twice with dielectric-dependent PBE0, 6 runs (93 atoms): 208 to 1,402 s each on 16 vCPUs (AMD EPYC, Intel Xeon).", "melt and quench of the insulator on the channel with PET-MAD, 10 runs (280 atoms): 1,127 to 1,968 s each on 16 vCPUs (AMD EPYC).", "r²SCAN relaxation of the stack in the DFT code, 10 runs (370 atoms): 509 to 1,517 s each on 16 vCPUs (AMD EPYC, Intel Xeon)."]}